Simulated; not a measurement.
{"material": "amorphous Zr₅₇Ta₂₇Al₁₆ oxide", "family": "optical oxide films and glasses", "design": {"base": "Zr", "second": "Al", "second_percent": 16, "third": "Ta", "third_percent": 27, "fourth": null, "fourth_percent": 0}, "nominal_atomic_percent": {"Al": 5.24, "O": 67.27, "Ta": 8.84, "Zr": 18.66}, "method": "One cell of this glass, which learned potentials quenched from the melt and DFT then relaxed. One cell's values scatter about the glass's. Springs kept the hot anions from pairing. So fast a quench leaves more disorder than a real glass has, and the composition may really crystallise or unmix. VASP then calculated the cells in r²SCAN+rVV10 at one k-point, without spin. A cell counts as relaxed if no force is over 0.15 eV/Å. A learned potential proposes how the ions follow a strain or a field, and directions in which it slides are pinned. That can leave one cell's modulus a fifth too high. The moduli are Voigt's averages, an upper bound. Neighbours are counted within 1.32 times the cation's usual distance to its three nearest anions, and their means are over the cations. The mean bond length averages each kind of bond's median. The formation energy is from the elements' crystals and molecules, whose runs had their own cutoff and k-meshes, with no correction. The electrons' responses are plain r²SCAN's. The spectrum is of independent electrons on a finer mesh, with the empty bands raised by HSE06's shift. Tauc's line is fitted where α is 30,000 to 200,000 per cm, and no gap is given where it ends well below the cells' lowest transitions. The index is at 633 nm, from ε∞ in a finite field, with that spectrum's dispersion.", "check_against_measurements": {"summary": "Against measurements on dense films and bulk glasses of oxides and oxynitrides, this method's mean error, and its root-mean-square error in a change, were: density 1% low and 5% (45 cases); Young's modulus 18% low and 21% (29 cases); index 1% high and 3% (34 cases); dielectric constant κ 3% low and 37% (76 cases); Tauc gap 13% low and 23% (31 cases, and 1 with no value). Over amorphous materials of all sorts, they were 1% high and 2% for 50 bond lengths, and 1% high and 13% for 53 coordination numbers. No formation energy or thermal conductivity was compared.", "properties": {"density": {"bar": "met", "least_change_taken_as_resolved": "12%"}, "Young's modulus": {"bar": "missed, with an error in a change of 21% (23% among films), against a bar of 11% and 64% for predicting no change", "least_change_taken_as_resolved": "26%"}, "refractive index": {"bar": "missed, with an error in a change of 4.1% among films, against a bar of 3.5% and 19% for predicting no change", "least_change_taken_as_resolved": "7%"}, "dielectric constant κ": {"bar": "missed, with an error in a change of 37% (45% among films), against a bar of 15% and 90% for predicting no change", "least_change_taken_as_resolved": "57%"}, "Tauc gap": {"bar": "missed, with an error in a change of 23%, against a bar of 9% and 39% for predicting no change", "least_change_taken_as_resolved": "26%"}, "mean bond length": {"bar": "missed, with an error in a change of 2.7% among films, against a bar of 2% and 22% for predicting no change", "least_change_taken_as_resolved": "4%"}, "mean coordination number": {"bar": "missed, with an error in a change of 13% (15% among films), against a bar of 10% and 69% for predicting no change", "least_change_taken_as_resolved": "17%"}}}, "known_limit": "In the comparison with measurements, five of nine films with much La or Zr had a calculated κ of 1.6 to 1.8 times the measured one, though two of LaLuO₃ had a third too little. So a rise in κ that comes from adding either may not be real.", "atoms_in_the_cell": {"Al": 5, "O": 68, "Ta": 9, "Zr": 19}, "density_g_per_cm3": 6.051, "youngs_modulus_gpa": 124.233, "mean_coordination": 5.939, "mean_bond_length_angstrom": 2.053, "formation_energy_ev_per_atom": -3.386, "bulk_modulus_gpa": 109.912, "shear_modulus_gpa": 47.359, "failures": [], "structure_from_the_learned_potential": {"cubic_cell_side_angstrom": 10.838, "positions_angstrom": {"Al": [[8.697, 6.217, 5.129], [7.239, 5.044, 7.735], [6.996, 1.622, 2.199], [10.373, 7.791, 2.18], [6.857, 1.84, 7.52]], "O": [[0.328, 0.101, 5.869], [1.629, 3.954, 2.161], [4.309, 1.468, 5.102], [2.769, 0.911, 1.603], [9.86, 8.303, 3.769], [6.335, 3.0, 6.167], [5.41, 7.556, 2.605], [3.979, 7.061, 5.538], [1.699, 9.342, 0.042], [7.097, 1.727, 4.003], [5.956, 4.647, 3.894], [8.606, 1.611, 6.928], [10.467, 6.038, 1.635], [3.751, 6.539, 0.578], [3.218, 4.187, 8.264], [9.037, 5.012, 3.812], [4.172, 3.662, 1.833], [4.26, 10.076, 9.802], [6.536, 0.231, 6.373], [5.418, 0.727, 2.626], [7.975, 4.965, 6.146], [8.943, 9.43, 6.615], [6.221, 7.122, 10.305], [1.715, 7.948, 5.061], [4.716, 9.509, 4.823], [0.928, 5.546, 3.97], [0.283, 4.797, 8.842], [2.574, 4.626, 10.65], [8.517, 4.92, 10.755], [0.532, 8.445, 7.624], [7.36, 3.43, 1.911], [9.868, 10.605, 10.368], [1.477, 1.984, 4.261], [3.727, 1.867, 10.338], [2.56, 2.036, 6.985], [9.981, 3.223, 2.052], [1.001, 2.295, 0.141], [6.079, 8.483, 7.299], [5.474, 4.582, 10.614], [6.221, 9.669, 0.638], [3.798, 9.315, 1.667], [8.392, 6.234, 8.447], [6.317, 1.538, 0.379], [7.296, 3.418, 8.486], [9.537, 2.52, 4.632], [10.274, 7.546, 9.822], [7.968, 8.988, 9.321], [8.728, 2.048, 10.416], [8.862, 8.226, 1.279], [1.496, 0.201, 8.812], [5.484, 5.311, 7.997], [3.835, 7.32, 8.895], [0.359, 3.686, 5.986], [7.166, 9.895, 3.833], [1.33, 7.957, 2.131], [3.317, 10.132, 6.97], [7.406, 6.108, 1.879], [7.456, 7.233, 4.559], [5.037, 1.841, 7.968], [7.188, 0.47, 8.749], [0.176, 10.826, 2.035], [0.179, 2.321, 7.993], [8.352, 0.612, 1.687], [1.48, 5.842, 6.942], [3.136, 4.354, 5.443], [3.305, 6.194, 3.175], [9.952, 6.914, 6.09], [2.363, 10.018, 3.727]], "Ta": [[7.447, 9.724, 7.595], [2.262, 6.018, 5.22], [1.818, 10.057, 1.807], [1.316, 3.812, 7.665], [8.908, 4.84, 1.813], [10.271, 1.797, 6.287], [5.908, 0.212, 4.541], [2.685, 2.95, 0.756], [4.219, 5.424, 9.467]], "Zr": [[5.305, 5.322, 2.208], [10.182, 1.477, 0.838], [4.715, 8.286, 10.82], [4.15, 8.321, 7.061], [4.35, 3.122, 6.513], [2.472, 0.608, 5.237], [3.368, 0.686, 8.572], [7.498, 3.591, 4.611], [0.35, 3.556, 3.816], [0.41, 9.533, 9.398], [1.951, 5.895, 1.671], [10.485, 6.578, 8.066], [4.635, 0.382, 0.79], [10.718, 8.786, 5.569], [7.814, 10.742, 10.645], [3.711, 8.289, 3.61], [7.187, 3.297, 10.458], [8.224, 7.112, 10.371], [7.38, 8.149, 2.902]]}}, "structure_relaxed_by_dft": {"cubic_cell_side_angstrom": 10.796, "positions_angstrom": {"Al": [[8.691, 6.224, 5.09], [7.215, 5.003, 7.661], [6.964, 1.615, 2.195], [10.334, 7.772, 2.162], [6.876, 1.813, 7.464]], "O": [[0.343, 0.034, 5.887], [1.646, 3.911, 2.19], [4.284, 1.492, 5.099], [2.751, 0.917, 1.587], [9.809, 8.215, 3.768], [6.349, 2.999, 6.141], [5.398, 7.542, 2.614], [4.038, 6.964, 5.482], [1.69, 9.233, 0.04], [7.048, 1.721, 3.991], [5.949, 4.671, 3.887], [8.604, 1.548, 6.837], [10.444, 6.029, 1.593], [3.75, 6.524, 0.582], [3.207, 4.194, 8.275], [9.022, 5.04, 3.758], [4.184, 3.642, 1.836], [4.233, 10.061, 9.756], [6.501, 0.231, 6.364], [5.384, 0.723, 2.617], [7.988, 4.951, 6.096], [8.898, 9.319, 6.603], [6.107, 7.02, 10.149], [1.814, 7.948, 5.142], [4.603, 9.511, 4.845], [0.942, 5.581, 3.931], [0.297, 4.753, 8.833], [2.58, 4.632, 10.627], [8.482, 4.888, 10.682], [0.568, 8.381, 7.601], [7.35, 3.423, 1.911], [9.834, 10.544, 10.341], [1.313, 1.95, 4.428], [3.748, 1.881, 10.307], [2.581, 2.087, 7.012], [9.967, 3.227, 2.029], [1.01, 2.317, 0.117], [5.955, 8.478, 7.292], [5.469, 4.535, 10.571], [6.189, 9.586, 0.633], [3.777, 9.287, 1.657], [8.327, 6.203, 8.407], [6.309, 1.523, 0.388], [7.335, 3.391, 8.425], [9.46, 2.554, 4.56], [10.189, 7.503, 9.785], [7.892, 8.928, 9.3], [8.715, 2.021, 10.362], [8.837, 8.234, 1.266], [1.488, 0.225, 8.854], [5.437, 5.18, 7.879], [3.771, 7.283, 8.814], [0.282, 3.748, 5.965], [7.085, 9.854, 3.837], [1.338, 7.936, 2.174], [3.243, 10.148, 6.954], [7.389, 6.124, 1.798], [7.412, 7.212, 4.563], [5.06, 1.86, 7.953], [7.191, 0.462, 8.716], [0.157, 10.776, 2.023], [0.184, 2.287, 7.892], [8.324, 0.61, 1.692], [1.507, 5.826, 6.929], [3.053, 4.273, 5.456], [3.298, 6.152, 3.157], [9.951, 6.862, 6.072], [2.313, 9.991, 3.701]], "Ta": [[7.388, 9.656, 7.565], [2.299, 5.987, 5.197], [1.802, 10.011, 1.791], [1.327, 3.803, 7.601], [8.883, 4.814, 1.775], [10.272, 1.78, 6.183], [5.842, 0.245, 4.547], [2.692, 2.941, 0.764], [4.227, 5.428, 9.45]], "Zr": [[5.299, 5.316, 2.199], [10.156, 1.48, 0.824], [4.669, 8.266, 10.73], [4.033, 8.295, 6.972], [4.397, 3.232, 6.596], [2.5, 0.57, 5.252], [3.343, 0.738, 8.548], [7.493, 3.587, 4.579], [0.335, 3.588, 3.817], [0.408, 9.48, 9.35], [1.921, 5.863, 1.674], [10.443, 6.511, 8.049], [4.627, 0.378, 0.787], [10.696, 8.746, 5.574], [7.8, 10.674, 10.614], [3.696, 8.252, 3.572], [7.163, 3.263, 10.381], [8.143, 7.072, 10.324], [7.377, 8.138, 2.904]]}}, "run_times": ["melt and quench on the learned potential PET-MAD-S 1.6 (with VASP's single points, to correct its pressure), 6 runs (98 to 101 atoms): 7,807 to 10,423 s each on 4 vCPUs (AMD EPYC).", "r²SCAN+rVV10 relaxation in VASP, 6 runs (98 to 101 atoms): 371 to 1,185 s each on 16 vCPUs (AMD EPYC, Intel Xeon).", "r²SCAN response to a field in VASP, 4 runs (98 to 101 atoms): 859 to 3,890 s each on 16 vCPUs (AMD EPYC, Intel Xeon).", "r²SCAN+rVV10 force constants in VASP, 4 runs (98 to 101 atoms): 457 to 777 s each on 16 vCPUs (AMD EPYC, Intel Xeon).", "r²SCAN+rVV10 elastic constants in VASP, 6 runs (98 to 101 atoms): 663 to 2,618 s each on 16 vCPUs (AMD EPYC, Intel Xeon).", "HSE06 levels in VASP, 4 runs (98 to 101 atoms): 157 to 268 s each on 16 vCPUs (AMD EPYC, Intel Xeon).", "r²SCAN optical spectrum in VASP, 4 runs (98 to 101 atoms): 531 to 843 s each on 16 vCPUs (AMD EPYC, Intel Xeon)."]}